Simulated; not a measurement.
{"formula": "KMnO4", "space_group": "Pnma", "property": "electronic permittivity and Born charges", "method": {"name": "HSE06 perturbation theory, with the ions held, on the structure from r²SCAN", "program": "dft", "known_error": "In our tests of HSE06 on 19 crystals without moments, the electronic permittivity was typically 2% from the measured one, and at worst 35% too low."}, "notes": ["The indices and the reflectance, at normal incidence, hold well below the gap and above the vibrations, and the polarisability is by Clausius and Mossotti's relation. A single permittivity is a mean over directions, and the single index and the reflectance follow from the mean electronic permittivity. The principal indices are listed lowest first, and the birefringence is their spread.", "Tensors have x along a and y in the plane of a and b, and a Born tensor is that of the atom at its site's listed position, with a row for each direction of the field. An element's sites are numbered in the structure's order.", "The structure's stability wasn't tested in HSE06.", "The remaining notes are on the crystal's structure and ground state.", "The gap in r²SCAN is typically 20 to 30% too narrow, by our tests."], "values": {"electronic_permittivity": 2.74, "refractive_index": 1.66, "principal_refractive_indices": [1.639, 1.658, 1.67], "birefringence": 0.031, "reflectance_below_the_gap": 0.061, "electronic_polarisability_Å3_per_formula_unit": 8.24, "electronic_permittivity_tensor": [[2.69, 0, 0], [0, 2.79, 0], [0, 0, 2.75]], "born_charges_e": [{"site": "K", "mean": 1.32, "tensor": [[1.35, 0, -0.24], [0, 1.28, 0], [-0.2, 0, 1.32]]}, {"site": "Mn", "mean": 2.63, "tensor": [[2.49, 0, 0.25], [0, 2.75, 0], [-0.05, 0, 2.63]]}, {"site": "O1", "mean": -0.94, "tensor": [[-1.09, 0, 0.68], [0, -0.41, 0], [0.89, 0, -1.33]]}, {"site": "O2", "mean": -0.92, "tensor": [[-1.76, 0, 0.65], [0, -0.34, 0], [0.65, 0, -0.64]]}, {"site": "O3", "mean": -1.04, "tensor": [[-0.49, 0.15, -0.17], [0.11, -1.64, 0.84], [-0.09, 0.78, -0.99]]}]}, "measured": ["Measured: refractive index 1.59 (orthorhombic, at 589 nm, 298 K, anisotropic crystal)."], "structure": {"cell": {"a": 9.041, "b": 5.645, "c": 7.362}, "sites": [["K", "4c", 0.1817, 0.25, 0.1571], ["Mn", "4c", 0.0625, 0.25, 0.6925], ["O", "4c", 0.1869, 0.25, 0.5394], ["O", "4c", 0.4025, 0.25, 0.8973], ["O", "8d", 0.081, 0.0192, 0.8164]], "relaxed_in": "r²SCAN", "starting_structure": "a measured one from the Crystallography Open Database"}, "ground_state": {"method": "r²SCAN", "program": "dft", "energy_above_hull_meV_per_atom": 25, "magnetic_order": "none"}, "run_times": {"this_property": ["HSE06 single point (24 atoms, 12 k-points): 28 s on 16 vCPUs (Intel Xeon).", "HSE06 DFPT permittivity and Born charges with their ground state (24 atoms, 12 k-points, further k-points of its own for the field's response): 54 s on 16 vCPUs (AMD EPYC).", "Together these used 22 vCPU-minutes."]}}